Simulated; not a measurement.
{"property": "core-level binding energies and their shifts (XPS)", "surface": "bare Ir(111)", "species": "H (hydrogen atom), adsorbed whole. It is bonded to 1 Ir of the surface.", "structure_from": "r²SCAN+rVV10 in our DFT code relaxed it, after a search with a learned potential. It's the lowest structure found in which the adsorbate stays whole, and its reactions, which may lead lower, weren't searched for. In that functional it lies at -2.87 eV from the clean slab and the free adsorbate.", "series": ["Core levels after adsorption of single atoms on bare Ir(111), changing the element", "Core levels after adsorption of H on the close-packed faces of bare metals, changing the metal"], "slab": "The slab was cut from the bulk crystal, with 4 atomic layers. The lowest 2 are held at the bulk's places. Here its cell has 64 Ir and H in all, on 1.02 nm², which makes 0.98 of the added species per nm².", "definition": "A binding energy is the energy that takes one electron out of that atom's core shell, with the other electrons relaxed and the nuclei held, as in the main line of an X-ray photoelectron spectrum (XPS). It counts from the Fermi level. For a shift from a gas, the clean face's work function is added. A shift is this line less the other, so that a positive one is a higher binding energy. Its initial-state part is the change in the depth of the shell's Kohn–Sham level without a hole, and its final-state part is the rest, which is negative where the hole is better screened. Satellites, multiplets and vibrations are left out.", "method": "Plane-wave PAW DFT in VASP 6.6.1, in r²SCAN, RPBE and PBEsol, all on that one structure, with a cutoff of 450 eV, real-space projectors, Gaussian smearing of 0.15 eV, a shifted 3×3 mesh, and the Coulomb kernel cut off across the vacuum. The PAW files are Ir and H. Each energy is the difference of two self-consistent total energies, with and without the hole (ΔSCF). The hole is spherical and has no spin, and the rest of the core is frozen. The runs have no spin. The electron goes to the Fermi level. Our own classical correction, for a charge and its mirror image with the calculated dipole, takes out the repulsion of the hole's periodic images. Charges are Bader's, from critic2, and count the hole's own. They're only a rough guide to a shift, since a hole makes its atom's basin swell, and the border between two atoms of one element moves easily. So a species' gain of Bader electrons overstates what the hole draws from the slab, most of all where its atom is bonded to the surface. A bond here is a distance within about 0.4 Å of the sum of two covalent radii.", "scale": "The calculation gives only differences, so each functional is made to match one measured line of each element, which no shift depends on: Ir 4f7/2 at 60.8 eV from the Fermi level in iridium (as given by the X-Ray Data Booklet).", "known_errors": "Our lab check was on faces of metals, clean and with atoms or small molecules. r²SCAN missed 19 measured shifts of the substrate's own top atoms by 0.07 eV on average, or 20% of their mean size (RPBE by 0.06 eV and PBEsol by 0.06 eV), and by 0.1 at most, and had the right sign in 15 of the 15 of 0.2 eV or more. It missed 34 binding energies by 0.20 eV on average, or 0.05% (RPBE by 0.26 eV and PBEsol by 0.27 eV), and by 0.7 at most. In a change of those from one species or surface to another it missed by 0.29 eV, or 23% of the changes' mean size. That met our own marks. No all-electron calculation has tested the frozen core of Ir. In tests on Al, Cu or Ru, a line moved by 0.02 eV on average and 0.07 at most with the holes twice as far apart, at the same coverage (6 holes, in PBEsol); by 0.01 eV on average and 0.02 at most with a finer k-mesh (6 holes, in PBEsol); by 0.04 eV on average and 0.14 at most with a cutoff of 600 eV and exact projectors (6 holes, in r²SCAN). At the top of a tall species the holes' distance moved one by 0.11 eV. No thicker slab of a metal was tested. No shift of a surface species from a free molecule was checked against measurements, and such a one also has the error of the face's vacuum level. The lines are for this coverage, and include the field of the species in the other cells. In three PBEsol tests outside metals, a quarter of the coverage moved a line by 0.14 to 0.37 eV, or 14 to 27% of the species' change to the vacuum level. A line also depends on its structure: bonds 0.02 Å shorter moved one molecule's Hf 4f by 0.22 eV.", "substrate": {"about": "Its own lines are of a hole in a supercell of 64 atoms of the bulk crystal, at the slab's calculated lattice. The scales' crystals have lattices of their own, so even a pure metal's line can differ a little from the one that sets its scale.", "binding_energy_eV": {"Ir 4f7/2": {"r²SCAN": 60.81, "RPBE": 60.81, "PBEsol": 60.81}}, "clean_face's_work_function_eV": {"r²SCAN": 5.56, "RPBE": 5.35, "PBEsol": 5.64}, "work_function_with_the_species_in_r²SCAN_eV": 5.54}, "lines": [{"line": "Ir 4f7/2", "atom": "Ir1", "which_is": "surface Ir bonded to H and 9 Ir", "atoms_like_it_with_itself": 1, "bond_lengths_ang": {"H": [1.59], "Ir": "2.72 to 2.73"}, "height_over_the_clean_face's_outermost_heavy_atom_ang": 0.1, "binding_energy_eV": {"r²SCAN": 60.55, "RPBE": 60.54, "PBEsol": 60.52}, "shifts": [{"from": "the substrate's own line", "eV": {"r²SCAN": -0.26, "RPBE": -0.27, "PBEsol": -0.29}, "initial-state_part_in_r²SCAN_eV": -0.43, "final-state_part_in_r²SCAN_eV": 0.17}], "in_r²SCAN": {"bader_charge_without_and_with_the_hole_e": [-0.04, -0.22], "correction_for_the_hole's_images_already_included_eV": 0.0}}], "agreement_of_the_functionals": {"shifts_whose_sign_they_agree_on": 1, "shifts_whose_sign_they_disagree_on": 0, "their_mean_span": "0.02 eV, or 9% of the shifts' mean size"}, "clean_face's_top_atoms'_binding_energies_in_r²SCAN_eV": ["Ir bonded to 9 Ir, 0.0 Å deep: 60.34", "Ir bonded to 12 Ir, 2.2 Å deep: 60.96"], "structure": {"about": "In Å, with z along the outward normal. The atoms with lines are numbered, and the rest of the species and the slab's nearest atoms follow.", "cell_ang": [[10.844, 0.0, 0.0], [-5.422, 9.391, 0.0], [0.0, 0.0, 19.0]], "atoms": ["Ir1 0.00 0.00 0.00", "H -0.01 0.01 1.59", "Ir 1.36 -2.36 -0.09", "Ir 2.72 0.00 -0.09", "Ir 1.36 2.36 -0.09", "Ir -1.36 -2.36 -0.09", "Ir -1.35 0.78 -2.24", "Ir 0.00 -1.56 -2.25", "Ir 1.35 0.78 -2.25", "Ir -1.36 2.36 -0.08", "Ir -2.72 0.00 -0.08"]}, "run_times": ["the ground state of a slab in VASP, in PBEsol and then RPBE and then r²SCAN (65 atoms): 1,474 s on 16 vCPUs (Intel Xeon).", "a core hole of a slab in VASP, in PBEsol and then RPBE and then r²SCAN (65 atoms): 2,149 s on 16 vCPUs (AMD EPYC)."]}